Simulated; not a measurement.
{"formula": "FeNi3", "space_group": "P-6m2", "property": "magnetocrystalline anisotropy and orbital moments", "method": {"name": "r²SCAN with spin–orbit coupling, in the projected form, by second variation, summed by tetrahedra", "program": "dft", "known_error": "On 20 ferromagnetic metals in our tests, given their measured structures and orders, it had the measured easy direction for 16 and the anisotropy constant within a factor of two for 10, but another order can reverse its sign. r²SCAN has no unique form for spins that can tilt. On 60 random magnets with small cells, in the DFT code but with smearing, older PAW data and coarser k-meshes, the spin–orbit part in its multicollinear form, which we trust less, differed from the projected form's by a median of 21%, and had the other sign for 6. In the projected form, second variation came within 10% of self-consistent runs for 56 of the 58 of those that had both."}, "notes": ["The anisotropy is for 0 K, and includes the dipolar energy. We haven't tested the orbital moments against measurements.", "An element's sites are numbered as they come in the structure.", "The remaining notes are on the crystal's structure and ground state.", "r²SCAN puts the magnetic metals Cr, Fe and Co too low in energy beside many of their compounds, so one that has been made can seem unstable, most of all where that element is among its competing phases.", "r²SCAN can give a metal moments that are too large, or that the real one lacks, and can choose the wrong order."], "structure": {"cell": {"a": 2.482, "c": 8.137}, "sites": [["Fe", "1a", 0, 0, 0], ["Ni", "1b", 0, 0, 0.5], ["Ni", "2h", "1/3", "2/3", 0.251]], "relaxed_in": "r²SCAN", "starting_structure": "a calculated one from the Alexandria database"}, "values": {"anisotropy_constant_MJ_per_m3": -1.2, "anisotropy_energy_meV_per_magnetic_atom": -0.082, "easy_plane_at_right_angles_to": "c", "direction_is_clear_of_the_k_point_error": true, "field_that_turns_it_out_of_the_plane_T": 2.4, "spin_magnetisation_T": 1.28, "orbital_moments_μB": {"spins along c": {"Fe": 0.057, "Ni1": 0.046, "Ni2": 0.05}, "spins along a": {"Fe": 0.048, "Ni1": 0.055, "Ni2": 0.048}}}, "measured": ["Measured on Ni3Fe (Pm-3m): magnetic anisotropy constant -0.0025 MJ/m³ (slowly cooled, ordered).", "Measured on Ni3Fe (Pm-3m): magnetic anisotropy constant -0.0025 MJ/m³ (K1, atomically ordered).", "Measured on Ni3Fe (Pm-3m): magnetic anisotropy constant -0.0025 MJ/m³ (K1, slowly cooled, atomically ordered).", "Measured on Ni3Fe (Pm-3m): saturation magnetisation 1.265 T (300 K).", "Measured on Ni3Fe (Pm-3m): saturation magnetisation 1.21 T (aged for maximum atomic ordering, approximate value)."], "ground_state": {"method": "r²SCAN", "program": "dft", "energy_above_hull_meV_per_atom": 127, "magnetic_order": "ferromagnetic"}, "notes_on_the_results": {"notes": ["Spin–orbit coupling is added to the collinear state by second variation. In r²SCAN the spin moments within atomic spheres are Fe 2.84, Ni1 0.74, Ni2 0.76 μB. The magnetic atoms are taken to be those of Fe, Ni1 and Ni2.", "The spins lie in the plane at right angles to c. Along c they cost 0.082 meV per magnetic atom more, so K = −1.20 MJ/m³, to within about 0.07 from the k-points and how they are summed.", "In meV per magnetic atom, the energy along a less that along c is made of −0.051 from spin–orbit coupling in second variation with smearing, −0.008 from removing the smearing and −0.022 from the dipolar fields between the atoms (without a sample's shape). Half the change in each element's spin–orbit energy is Fe +0.024, Ni −0.077. That splits what two elements cause together equally between them, and would add up to the first part if second order were exact.", "Orbital moments are means over a site's atoms, projected on orthogonalised (Löwdin) atomic orbitals, in second variation, and positive where parallel to the atom's spin.", "As a magnet it has no easy axis, and so no magnetic hardness.", "The dipolar part is summed over the spin density of the run without spin–orbit coupling. It leaves out each atom's field on itself, taking an atom to be all the points that lie nearest to it.", "In its projected form, r²SCAN sees the spin density only along the direction that is being tested, so a tilt of the spins away from that direction has no exchange field.", "The finest k-mesh has 30,375 points. The directions' energies are summed on it by tetrahedra, which have no smearing but converge more slowly with the k-mesh. The density, the spin and orbital moments and the elements' shares have a Gaussian smearing of 0.1 eV. The PAW data and the cutoff, of 561 eV, are the defaults of the DFT code.", "The remaining notes are on the crystal's structure and ground state.", "The crystal lies 127 meV per atom above another structure of this formula, a measured one (COD 9013941) in space group Pm-3m."]}, "run_times": {"this_property": ["r²SCAN single point (4 atoms, 1,125 k-points, spin-polarised): 34 s on 4 vCPUs (Intel Xeon).", "NumPy and SciPy, dipolar sum over the spin density: 4 s on 4 vCPUs (Intel Xeon).", "r²SCAN single point with force-theorem magnetic anisotropy, continued from the converged state, 2 runs (4 atoms, 1,125 k-points, spin-polarised): 4.8 min (9,000-point k-mesh for the non-self-consistent bands) and 8.6 min (30,375-point k-mesh for the non-self-consistent bands) on 4 vCPUs (Intel Xeon).", "Together these used 56 vCPU-minutes."]}}